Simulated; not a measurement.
{"step": "TiBr* → Ti* + Br*", "face": "TiSi(210)", "about": "Part of a network of reactions for the thermal atomic layer deposition of TiSi on itself. The slab was cut from the crystal at rev-vdW-DF2's lattice (a = 6.520, b = 3.632, c = 4.994 Å), and is 8.2 Å thick, with its lowest 56% of atoms held and Si outermost. In rev-vdW-DF2 it had the lowest surface energy of 38 endings of 9 low-index faces that aren't polar, each in its smallest cell, at chemical potentials midway between those of the film's equilibria with its two neighbouring solids. In rev-vdW-DF2's tests of this slab with Cl, CO and an adatom, a finer k-mesh than the energies' moved an energy of adsorption by up to 0.005 eV (0.3%), a wider cell (where the site was the same) by 0.006 eV (0.4%), and more held layers by 0.03 eV (1.6%), where the percentages are of those energies' mean size.", "method": "Plane-wave PAW DFT in our DFT code. rev-vdW-DF2 made the structures and vibrations, from starts that learned potentials proposed, and r²SCAN+rVV10, optB88-vdW and RPBE are single points on those structures. optB88-vdW is close kin to rev-vdW-DF2, so their agreement shows little, and RPBE has no dispersion, so it binds large fragments too weakly. A star marks what is adsorbed. Each fragment is alone in its cell on a clean face, where a film that grows is crowded and rough. Energies are electronic, with no zero-point energy unless they say so. The slab is Ti32Si32, with its lowest 36 atoms held, in a cell of 0.97 nm² by 25 Å, with a dipole correction. Its k-mesh is 2×2 shifted for structures and 3×3 shifted for energies, which are extrapolated from a Gaussian smearing of 0.2 eV. Each energy had a search for lower electronic states. rev-vdW-DF2's also tested for a magnet, and the other methods have spin only where it found one. Wavenumbers are with the slab held still, so by the reduced mass the stretch of a bond to one of its atoms is too low, by up to about half where that atom is much the lighter. Reactants and products are each at their lowest found, and apart, from runs that aren't among those timed here. Atoms count as bonded within 1.22 times the sum of their covalent radii plus 0.1 Å, and hollows of different stacking aren't told apart.", "search": "The learned potential PET-MAD began 18 scans and 40 guesses with the bonds half made, and refined the lowest, which it also tried at 24 other places. Another learned potential climbed from 32 copies of the lowest tops. DFT tried 2 of the lowest paths, and a lower one may exist. Moves between sites and conformers are taken to be faster than the step. One calculator jumped between all these structures, which is the likely cause of any warning on its trajectory's energy.", "known_errors": ["Against 15 barriers of small molecules on Ru, Rh, Ir and NiAl, derived from measurements (three are those of functionals that match molecular beams, one of them RPBE), the mean absolute error was 0.41 eV (46% of the mean size) in rev-vdW-DF2, 0.50 (55%) in r²SCAN+rVV10, 0.35 (39%) in optB88-vdW and 0.16 (18%) in RPBE. On average rev-vdW-DF2 put the 7 from the gas 0.56 eV (77%) too low, the 5 splittings on the surface 0.29 eV (31%) too low and the 3 recombinations 0.28 eV (22%) too high. In rev-vdW-DF2, 29 differences between them of over 0.2 eV (0.87 on average) were 58% off, and 86% had the right sign. So rev-vdW-DF2 missed our pass mark (0.2 eV and 25%, with differences under 50% off and 85% right in sign). RPBE met it. Trends between faces are barely tested. No measured case had a halogen, a precursor or a large ligand, or was on Mo or a silicide.", "In all 26 whole reactions that were checked against tabulated enthalpies (of metal halides, carbonyls and RuO₄), all four methods put the way from the gaseous precursor to the film too far uphill, by a mean 1.6 to 1.9 eV a molecule (47% to 57% of the mean size). Their spread doesn't show this error, and how it's shared among the steps is unknown.", "A random 162 steps were searched again on PET-MAD alone, about three times as hard and from another seed. In rev-vdW-DF2 its top was over 0.1 eV lower (about 14% of a typical barrier) in 24, and that much higher in 11. Only 10 of the lower ones were converged saddles that lead to the products, and those were at most 0.5 eV lower.", "As a test of the program alone, VASP made r²SCAN+rVV10 single points on the same structures for 1099 steps of smaller fragments without spin. Its barriers differed from our DFT code's by a mean 0.004 eV (0.6% of their mean size), and by at most 0.03."], "outcome": "The top is a saddle that was converged on DFT's forces, with a negative curvature along its mode. DFT relaxations from its two sides gave the structures before and after it. Those could stop at 0.05 eV/Å, so either may be a shelf and no true minimum.", "top_above_the_reactants_eV": {"rev-vdW-DF2": 1.07, "r²SCAN+rVV10": 1.2, "optB88-vdW": 1.08, "RPBE": 1.17, "range": "0.13 eV, 12% of their mean size (0.13 eV without RPBE)"}, "reaction_energy_eV": {"rev-vdW-DF2": 1.04, "r²SCAN+rVV10": 1.15, "optB88-vdW": 1.02, "RPBE": 1.06, "range": "0.13 eV, 12% of their mean size (0.13 eV without RPBE)", "signs": "agree"}, "rates": {"about": "By transition-state theory, at kT/h over the highest in free energy of the top and the two sides, with no tunnelling, diffusion or count of equivalent paths. Where two fragments meet, a constant is per site, and is to be multiplied by both coverages. The adsorbate's atoms vibrate harmonically on a rigid slab, with imaginary modes and those under 50 cm⁻¹ raised to that, which understates the entropy of what is loosely bound.", "°C": [200, 300, 400], "forward": {"rev-vdW-DF2_zero_point_change_to_the_top_eV": -0.01, "rev-vdW-DF2_prefactor_over_the_top_at_300_°C_per_s": "2.1e+12", "log10_rate_constant_per_s": {"rev-vdW-DF2": [1.0, 3.0, 4.4], "r²SCAN+rVV10": [-0.4, 1.8, 3.4], "optB88-vdW": [0.9, 2.9, 4.3], "RPBE": [-0.1, 2.1, 3.6], "range": [1.4, 1.2, 1.0], "range_without_RPBE": [1.4, 1.2, 1.0]}}, "backward": {"rev-vdW-DF2_zero_point_change_to_the_top_eV": 0.0, "rev-vdW-DF2_prefactor_over_the_top_at_300_°C_per_s": "1.5e+12", "log10_rate_constant_per_s": {"rev-vdW-DF2": [11.9, 11.9, 12.0], "r²SCAN+rVV10": [11.7, 11.8, 11.9], "optB88-vdW": [11.6, 11.7, 11.8], "RPBE": [11.0, 11.2, 11.3], "range": [0.9, 0.7, 0.7], "range_without_RPBE": [0.3, 0.2, 0.2]}}}, "in_rev-vdW-DF2": {"apart": {"TiBr*": "Ti to 2 Si and 3 Ti; Br to 1 Ti", "Ti*": "Ti to 3 Si and 2 Ti", "Br*": "Br to 1 Ti"}, "along_the_path": {"before": {"eV_against_the_top_on_the_structures_mesh": -0.91, "parting_Ti1–Br2_Å": 2.49, "bonded": "Ti to 3 Si and 2 Ti; Br to 1 Ti"}, "top": {"eV_against_the_top_on_the_structures_mesh": 0.0, "parting_Ti1–Br2_Å": 5.14, "bonded": "Ti to 3 Si and 2 Ti; Br to 1 Ti"}, "after": {"eV_against_the_top_on_the_structures_mesh": -0.01, "parting_Ti1–Br2_Å": 5.31, "bonded": "Ti to 3 Si and 2 Ti; Br to 2 Ti"}}, "at_the_top": {"bonds_to_the_slab_Å": {"Ti1–Si(s)": [2.52, 2.79, 3.1], "Ti1–Ti(s)": [2.58, 2.65], "Br2–Ti(s)": [2.55]}, "bader_charge_e": 0.11, "bader_charges_e": {"Ti1": 0.7, "Br2": -0.59}, "work_function_eV": {"clean": 4.59, "with_it": 4.23}, "d_band_centre_of_the_bonded_atoms_when_clean_eV": 1.03, "moment_of_the_cell_μB": 1.52, "largest_move_of_a_slab_atom_Å": 0.23, "wavenumbers_cm-1": "22i 55 90 109 147 240", "structure_Å": "Ti1 0.00 0.00 1.24; Br2 4.14 2.97 1.93; Si(s) -1.36 0.14 -0.88; Ti(s) 0.93 1.32 -0.85; Ti(s) 0.37 -1.87 -0.50; Si(s) -2.18 -1.90 0.11; Si(s) 2.47 -0.56 0.07; Ti(s) 4.16 1.59 -0.21"}}, "run_times": ["a search for a fragment's poses with the learned potential PET-MAD (66 atoms): 106 s on 16 vCPUs (AMD EPYC).", "a search for a step's saddles with the learned potential PET-MAD (66 atoms): 748 s on 16 vCPUs (AMD EPYC).", "rev-vdW-DF2 search for a saddle and its ends in our DFT code, with the learned potential PET-MAD choosing the steps, 2 runs (66 atoms): 543 to 1,537 s each on 16 vCPUs (AMD EPYC, Intel Xeon).", "rev-vdW-DF2 relaxation of a slab in our DFT code (64 atoms): 52 s on 16 vCPUs (Intel Xeon).", "rev-vdW-DF2 single point on a slab in our DFT code, with a search for lower electronic states, 3 runs (64 to 66 atoms): 60 to 227 s each on 16 vCPUs (AMD EPYC, Intel Xeon).", "r²SCAN+rVV10 single point on a slab in our DFT code, with a search for lower electronic states, 2 runs (64 to 66 atoms): 280 to 346 s each on 16 vCPUs (AMD EPYC, Intel Xeon).", "optB88-vdW single point on a slab in our DFT code, with a search for lower electronic states, 2 runs (64 to 66 atoms): 72 to 173 s each on 16 vCPUs (AMD EPYC, Intel Xeon).", "RPBE single point on a slab in our DFT code, with a search for lower electronic states, 2 runs (64 to 66 atoms): 32 to 564 s each on 16 vCPUs (Intel Xeon).", "searches for saddles and their ends with a learned potential, and not DFT (66 atoms): 20 s on one shared H100.", "rev-vdW-DF2 force constants of an adsorbate by finite differences in our DFT code (66 atoms): 525 s on 16 vCPUs (Intel Xeon)."]}